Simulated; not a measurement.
{"formula": "SrSiO3", "space_group": "Pm-3m", "property": "point defect", "of": {"defect": "Al on Si's site"}, "method": {"name": "r²SCAN supercell at one k-point, searched from several starting structures in PBEsol, relaxed in VASP, given its energies by single points in our DFT code, corrected for its size, and set against HSE06's band edges", "program": "VASP 6.6.1 for the supercells' structures, with our DFT code for their energies, our DFT code for the band edges and the permittivity, and pydefect 0.10.1 for the correction", "known_error": "Twenty-four acceptors' levels were 0.26 eV from measured ones on average, and mostly too deep; formation energies were 0.5 eV off for Schottky and Frenkel pairs, nearly all in halides, and a like calculation of neutral oxygen vacancies was 0.8 eV off. All those tests but the oxygen vacancies' had VASP's energies for the supercells, and not our DFT code's. The cells weren't relaxed again in our DFT code, which would usually change the energies only slightly."}, "notes": ["Charges from +1 to −1 were calculated, in a supercell of 80 atoms whose images lie 10.3 Å apart. There, at one mean-value k-point, away from Γ, VASP relaxed nine defect structures with PBEsol, and then, with r²SCAN, the best at each charge that the defect held. A relaxation stops, often at its first step in the second functional, once it is predicted to gain under 4 meV more in the first or 8 meV in the second, and that gain is counted. One that runs out of steps may have up to 50 meV left. The size correction (after Kumagai and Oba) uses a static permittivity of 21.", "The remaining notes are on the crystal's structure and ground state.", "The gap in r²SCAN is typically 20 to 30% too narrow, by our tests."], "caution": "Some of these results are doubtful; see the notes after them.", "values": {"host_band_gap_eV": 4.71, "stable_charges": [0, -1], "further_charges_may_be_stable": true, "transition_levels": [{"charges": "0/-1", "above_valence_band_eV": null, "below_conduction_band_eV": null}], "formation_energy_with_fermi_level_at_valence_band_top_eV": {"+1": 1.35, "0": null, "-1": 0.94}, "formation_energy_with_fermi_level_in_mid_gap_eV": -1.41, "growth_for_these_energies": {"favours_the_defect": "most", "chemical_potentials_from_elements_at_0_K_eV": {"Al": -6.97, "Si": -6.86}, "in_equilibrium_with": ["the phases into which the crystal would decompose, in its place", "O₂ gas at 1000 K and 1 bar", "solid SiO₂ from the Materials Project", "solid Sr₂SiO₄ from the Materials Project", "solid SrAl₂Si₂O₈ from the Materials Project"]}}, "structure": {"cell": {"a": 3.658}, "sites": [["Sr", "1a", 0, 0, 0], ["Si", "1b", 0.5, 0.5, 0.5], ["O", "3c", 0, 0.5, 0.5]], "relaxed_in": "r²SCAN", "starting_structure": "a calculated one from the Materials Project"}, "ground_state": {"method": "r²SCAN", "program": "our DFT code", "energy_above_hull_meV_per_atom": 278, "magnetic_order": "none"}, "notes_on_the_results": {"notes": ["Aligned by the mean electrostatic potential, HSE06's valence-band top lies 0.89 eV below r²SCAN's, and its conduction-band bottom 0.08 eV above r²SCAN's, whose gap is 3.74 eV with the supercell's settings. Unless it is said below, a deep level stays put while those edges move, so its depth changes by that edge's shift.", "The formation energies and levels are from single points in our DFT code with r²SCAN, at the same k-point, on the structures that VASP relaxed: the perfect cell's and the defect's at charges of +1, 0 and −1. The elements' energies are our DFT code's too, as the chemical potentials are. The structures, the spins, the orbitals that decide which states count, the trapped hole's binding and the band masses are VASP's. So are r²SCAN's own gap and band edges above.", "The level (0/−1) isn't settled: at a charge of 0, the search for a trapped hole found only one that has at most a quarter of its orbital on any one atom, and whose depth this method can't give. Such a carrier can still be a small polaron that one atom shares with its neighbours. By r²SCAN or r²SCAN+rVV10, with the self-interaction taken out, most that we examined had over two thirds of their orbital on seven atoms. It isn't known whether the defect can turn positive.", "At a charge of −1, it has 6 O at 1.91 Å, where Si had 6 O at 1.83 Å.", "At a charge of +1 it or the atoms near it can rearrange, but the best such structure that was found misses being stable by 0.46 eV where it comes nearest: it has 6 O at 1.75 to 1.98 Å, where Si had 6 O at 1.83 Å, and lies 0.3 Å off the site.", "These energies put the crystal 222 meV per atom above its competing phases of other formulas, so it is taken as level with them, which narrows the chemical potentials' range or fixes them.", "These further numbers aren't settled. A state at a charge of 0 isn't counted, since a carrier might trap itself more deeply. If it is counted, then by r²SCAN's own states, at +1, 0 and −1, (0/−1) lies 0.01 eV inside the valence band. A carrier in a wide orbital is counted from its band edge there, and moves with it from r²SCAN to HSE06. The energy of a hole in a wide orbital depends on the cell. At its one k-point, the perfect crystal's highest filled level lies 0.15 eV below the valence-band top. At a charge of 0 the search for a trapped hole found one that is bound by 0.56 eV, but only 21% of it lies on its leading atom. The distortion that traps the hole costs 0.56 eV, so that its light would peak at 3.60 eV.", "These numbers aren't settled, and are only for information. With the Fermi level at the valence-band top, the formation energy came out at 0.89 eV or less at a charge of 0. A bound isn't a run's energy, but that of the next charge with a weakly bound carrier added.", "O₂ is taken as no richer than at 1000 K and 1 bar, and all else is at 0 K. With the Fermi level less than 3.77 eV below the conduction-band bottom its energy is below zero, so it would form until it had pushed the Fermi level back. No growth is in equilibrium with so unstable a crystal. Its own atoms' chemical potentials are on average 0.22 eV higher than those that are used, and one element's may be many times that, which would shift the formation energies, but not the levels.", "Only the nearest neighbours are listed, so longer bonds may be left out. HSE06 often makes so wide a gap too narrow, by a few tenths of an eV or, in the widest, by over 2 eV, so levels may lie further from one edge or both than is given, and one just inside the true gap may be missed. The edges' error also passes into the formation energies of charged states, and of those with a shallow or localised carrier.", "The remaining notes are on the crystal's structure and ground state.", "The crystal lies 278 meV per atom above another structure of this formula, a measured one (COD 2006166) in space group C2/c."]}, "run_times": {"this_property": ["Our DFT code, r²SCAN single point (5 atoms, 256 k-points): 5 s on 4 vCPUs (Intel Xeon Platinum 8259CL).", "Our DFT code, HSE06 single point with band energies (5 atoms, 5×5×5 k-mesh, bands at 1 k-point): 6 s on 16 vCPUs (AMD EPYC).", "Our DFT code, r²SCAN single point with band energies (5 atoms, 500 k-points, bands at 4 k-points): 5 s on 4 vCPUs (AMD EPYC).", "Our DFT code, r²SCAN DFPT Γ-point phonons, permittivity and Born charges with their ground state (5 atoms, 256 k-points, further k-points of its own for the field's response): 11 s on 4 vCPUs (AMD EPYC).", "pydefect, finite-size charge corrections, 12 runs: 2 to 3 s each on 4 vCPUs (Intel Xeon), summing to 25 s.", "Our DFT code, r²SCAN single point, 4 runs (80 atoms, 1 k-point): from 17 s to 1.7 min (spin-polarised) on 4 vCPUs (Intel Xeon), summing to 4.8 min.", "Its runs, timed or not, include those on the perfect crystal, and any on an element, but not those behind its hull of competing phases."]}}